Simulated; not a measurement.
{"formula": "ZrO2", "space_group": "Fm-3m", "property": "the electronic and static permittivities, Born charges and optical vibrations at Γ", "method": {"name": "the dielectric response, starting from the crystal as relaxed in revPBE+D3", "program": "our DFT code", "run_in": "revPBE+D3", "as_run": ["Our DFT code calculated the response to a field and the vibrations at Γ by perturbation theory in revPBE+D3, for the relaxed crystal."], "by_quantity": ["birefringence: revPBE+D3, of the electrons alone, at long wavelengths; in size", "refractive index: revPBE+D3, of the electrons alone, at long wavelengths"], "in_general": "Perturbation theory gives the electronic permittivity and, except in most magnets, the Born charges. Where it can't take the ground state's functional, another stands in. Harmonic vibrations give the ions' part. Against measurements, r²SCAN's electronic permittivity was typically 5% off (HSE06's 2%), at worst 31% high or 66% low, and the top frequency 3%. Across 120 crystals, r²SCAN's static permittivity was typically 4% off below 20, and 21% above. Our DFT code gives the electrons' response and force constants. A repeat uses VASP. Our own scripts take slopes where runs give only forces or Berry phases, impose symmetry and sum rules, find the modes, and apply Gonze and Lee's formulas.", "caveats": ["Pure ZrO₂ is cubic only when very hot. Cubic crystals measured at room temperature usually hold Y or Ca, with O vacancies. This is the pure oxide."]}, "notes": ["Our DFT code calculated the response to a field and the vibrations at Γ by perturbation theory in revPBE+D3, for the relaxed crystal."], "structure": {"cell": {"a": 5.085}, "sites": [["Zr", "4a", 0, 0, 0], ["O", "8c", 0.25, 0.25, 0.25]], "relaxed_in": "revPBE+D3", "starting_structure": "a measured one from the Crystallography Open Database"}, "values": {"electronic_permittivity": 5.77, "static_permittivity": 42.3, "refractive_index": 2.403, "birefringence": 0, "lowest_optical_vibration_at_Γ_in_cm⁻¹": 240, "highest_vibration_at_Γ_without_the_longitudinal_shift_in_cm⁻¹": 567, "highest_vibration_at_Γ_with_the_longitudinal_shift_in_cm⁻¹": 649}, "notes_on_the_results": {"notes": ["Electronic permittivity ε∞, with the ions held: 5.77. Well below the gap and above the vibrations, the mean gives a refractive index of 2.403.", "Born charges in e, as means over directions: Zr +5.76, O −2.88.", "Static permittivity, with the ions free and the cell held: 42.3. The ions' part comes from the vibration at 240 cm⁻¹, whose kinetic energy is 74% O and 26% Zr.", "Optical vibrations at Γ, without the longitudinal shift, in cm⁻¹: 240* (×3), 567 (×3). Those marked * are infrared-active. The lowest one's kinetic energy is 74% O and 26% Zr, and the highest one's 100% O. With the field that a long polar wave brings, the highest frequency in any direction is 649 cm⁻¹, and that vibration's kinetic energy is 74% O and 26% Zr."]}, "run_times": {"this_calculation": ["Our DFT code, revPBE+D3 DFPT Γ-point phonons, permittivity and Born charges with their ground state (3 atoms, 7×7×7 k-mesh, 8×8×8 k-mesh for the field's response in a reduced basis): 12 s on 4 vCPUs (Intel Xeon)."]}}